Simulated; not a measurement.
{"formula": "Mg5PdPt6", "space_group": "Immm", "property": "orbital make-up of the electronic states", "method": {"name": "r²SCAN, with Löwdin's projections of the states", "program": "our DFT code", "known_error": "In our tests on 61 crystals, our DFT code and VASP agreed within 0.05 eV on a centre and 1 point on a share nine times in ten, but another choice of orbitals often changes a share by 10 to 60% of itself, and typically moves a centre by 0.1 eV, or by 0.3 for an early metal's d and 0.7 for a metal's p."}, "notes": ["Our DFT code projects the states on free atoms' orbitals, made orthogonal by Löwdin's method, and our own script averages over energy, so counts and shares are approximate.", "A shell's centre is the mean energy of the middle 80% of its filled states, over all its element's atoms, and its marks are the means around their 10% and 90% points. Its count includes its share of the bonds, so a formally empty shell has one too.", "Energies are from the Fermi level, and states are counted down to −12 eV. A shell may have gaps between its marks, so its centre is a mean and needn't be a level. Weight in a distant band can pull a mark far out, and the centre too.", "Densities of states are of both spins, and are converged to about 5%, except beside narrow peaks and in dips. Those at the Fermi level are averaged over about 0.1 eV, so beside a steep edge they take in its tail.", "These states are calculated without spin–orbit coupling, which would split Pt 5d."], "caution": "Some of these results are doubtful; see the notes after them.", "values": {"filled_shells": {"Pd 4d": {"electrons_per_atom": 9.5, "centre_eV": -2.64, "lower_mark_eV": -4.8, "upper_mark_eV": -0.8}, "Pt 5d": {"electrons_per_atom": 9.3, "centre_eV": -3.04, "lower_mark_eV": -4.8, "upper_mark_eV": -1.2}}, "states_at_the_fermi_level_per_eV_per_atom": 0.31, "mean_states_per_eV_per_atom_in_ranges_from_the_fermi_level": {"−1.5 to 0 eV": 0.72, "−0.3 to 0 eV": 0.36, "0 to 0.3 eV": 0.28, "0 to 1.5 eV": 0.24}, "shares_at_the_fermi_level_percent": {"Pt 5d": 42, "Pd 4d": 12, "the rest": 46}, "states_at_the_fermi_level_per_eV_per_atom_of_its_element": {"Pd 4d": 0.44, "Pt 5d": 0.26}}, "structure": {"cell": {"a": 4.076, "b": 7.415, "c": 12.212}, "sites": [["Mg", "2a", 0, 0, 0], ["Mg", "4i", 0, 0, 0.3468], ["Mg", "4j", 0.5, 0, 0.1716], ["Pd", "2d", 0.5, 0, 0.5], ["Pt", "4h", 0, 0.2649, 0.5], ["Pt", "8l", 0, 0.2429, 0.1675]], "relaxed_in": "r²SCAN", "starting_structure": "a calculated one from the Alexandria database"}, "ground_state": {"method": "r²SCAN", "program": "our DFT code", "energy_above_hull_meV_per_atom": 2, "magnetic_order": "none"}, "notes_on_the_results": {"notes": ["Within 1.5 eV of the Fermi level the density of states, per eV and atom and averaged over about 0.1 eV, is highest (1.21) at −1.35 eV. Within 1.5 eV of the Fermi level it is lowest (0.21) at +1.10 eV.", "The rest of the states lies in shells that aren't named, such as most elements' outer s, or in no orbital, as between the atoms. At the Fermi level it is so large that the named shells are a poor description. Most metals' empty p shells aren't projected on, so their neighbours' counts and shares take in part of that weight."]}, "run_times": {"this_property": ["Our DFT code, r²SCAN single point with density of states (12 atoms, 9×9×9 k-mesh, 17×17×17 k-mesh for the density of states): 71 s on 16 vCPUs (AMD EPYC)."]}}